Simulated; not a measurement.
{"formula": "Cd3(AsO4)2", "space_group": "P2_1/c", "property": "orbital make-up of the electronic states", "method": {"name": "r²SCAN, with Löwdin's projections of the states", "program": "our DFT code", "known_error": "In our tests on 61 crystals, our DFT code and VASP agreed within 0.05 eV on a centre and 1 point on a share nine times in ten, but another choice of orbitals often changes a share by 10 to 60% of itself, and typically moves a centre by 0.1 eV, or by 0.3 for an early metal's d and 0.7 for a metal's p."}, "notes": ["Our DFT code projects the states on free atoms' orbitals, made orthogonal by Löwdin's method, and our own script averages over energy, so counts and shares are approximate.", "A shell's centre is the mean energy of the middle 80% of its filled states, over all its element's atoms, and its marks are the means around their 10% and 90% points. Its count includes its share of the bonds, so a formally empty shell has one too.", "What a shell has below the lowest energy that is counted, as in the 2s bands of N, O and F, is left out, so its count can be short.", "In our tests against measurement (in arXiv:1505.05245 and arXiv:2007.11150), r²SCAN put the d states of Zn and Cd 1.6 to 3.2 eV too high.", "Energies are from the valence-band top, and states are counted down to −12 eV, or −17 for Cd 4d and As 4s. A shell may have gaps between its marks, so its centre is a mean and needn't be a level. Weight in a distant band can pull a mark far out, and the centre too.", "The shares of the highest filled and the lowest empty state are means over any states that are degenerate with them. Those within 0.3 eV can differ, since a flatter band nearby can outweigh that state.", "The remaining notes are on the crystal's structure and ground state.", "The gap of an oxide of Zn, Cd, In or tetravalent Sn in r²SCAN is often half the real one."], "caution": "Some of these results are doubtful; see the notes after them.", "structure": {"cell": {"a": 9.283, "b": 12.048, "c": 6.634, "beta": 98.36}, "sites": [["Cd", "4e", 0.0513, 0.1165, 0.1557], ["Cd", "4e", 0.2817, 0.0809, 0.666], ["Cd", "4e", 0.356, 0.692, 0.6305], ["As", "4e", 0.082, 0.6366, 0.8922], ["As", "4e", 0.3931, 0.0877, 0.187], ["O", "4e", 0.0764, 0.2043, 0.5972], ["O", "4e", 0.0787, 0.5669, 0.6697], ["O", "4e", 0.1204, 0.5624, 0.1089], ["O", "4e", 0.2115, 0.7345, 0.8759], ["O", "4e", 0.2644, 0.0761, 0.9812], ["O", "4e", 0.2921, 0.1341, 0.3617], ["O", "4e", 0.47, 0.5383, 0.7518], ["O", "4e", 0.477, 0.6813, 0.3457]], "relaxed_in": "r²SCAN", "starting_structure": "a measured one from the Crystallography Open Database"}, "values": {"filled_shells": {"Cd 4d": {"electrons_per_atom": 9.9, "centre_eV": -6.03, "lower_mark_eV": -6.6, "upper_mark_eV": -4.2}, "As 4s": {"electrons_per_atom": 0.5, "centre_eV": -8.26, "lower_mark_eV": -8.7, "upper_mark_eV": -5.6}, "As 4p": {"electrons_per_atom": 1.2, "centre_eV": -4.38, "lower_mark_eV": -6.5, "upper_mark_eV": -2.5}, "O 2p": {"electrons_per_atom": 5.1, "centre_eV": -2.27, "lower_mark_eV": -6.1, "upper_mark_eV": -0.5}}, "shares_within_0.3_eV_of_the_valence_band_top_percent": {"O 2p": 89, "Cd 4d": 9, "the rest": 2}, "shares_within_0.3_eV_of_the_conduction_band_bottom_percent": {"As 4s": 10, "O 2p": 9, "Cd 4d": 1, "the rest": 81}, "shares_of_the_highest_filled_state_percent": {"O 2p": 86, "Cd 4d": 11, "the rest": 3}, "shares_of_the_lowest_empty_state_percent": {"As 4s": 10, "O 2p": 5, "Cd 4d": 1, "the rest": 84}}, "ground_state": {"method": "r²SCAN", "program": "our DFT code", "energy_above_hull_meV_per_atom": 0, "magnetic_order": "none"}, "notes_on_the_results": {"notes": ["The rest of the states lies in shells that aren't named, such as most elements' outer s, or in no orbital, as between the atoms. At the conduction-band bottom it is so large that the named shells are a poor description. Most metals' empty p shells aren't projected on, so their neighbours' counts and shares take in part of that weight."]}, "run_times": {"this_property": ["Our DFT code, r²SCAN single point with density of states (52 atoms, 36 k-points, 270-point k-mesh for the density of states): 2.4 min on 16 vCPUs (AMD EPYC)."]}}